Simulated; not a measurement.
{"property": "core-level binding energies and their shifts (XPS)", "surface": "bare Co(0001)", "species": "What this step leaves on the surface.", "step": "Dissociative adsorption, on bare Co(0001): H₂O dissociates at a bond to H", "equation": "H₂O → OH* + H*", "notation": "A star marks what is bound to the surface.", "molecules": ["H₂O, water"], "structure_from": "r²SCAN+rVV10 in our DFT code relaxed it, after a search with a learned potential. In that functional the step's energy is -1.45 eV, where a negative one is downhill. That doesn't show that the step occurs, and the product may have lower forms.", "series": ["Core levels after a step on several surfaces: H₂O dissociates at a bond to H, changing the surface", "Core levels after a step on bare Co(0001): HY dissociates at a bond to H, changing the molecule HY"], "slab": "The slab was cut from the bulk crystal, with 4 atomic layers. The lowest 2 are held at the bulk's places. Here its cell has 64 Co, O and 2 H in all, on 0.84 nm², which makes 1.19 of the added species per nm².", "definition": "A binding energy is the energy that takes one electron out of that atom's core shell, with the other electrons relaxed and the nuclei held, as in the main line of an X-ray photoelectron spectrum (XPS). It counts from the Fermi level. For a shift from a gas, the clean face's work function is added. A shift is this line less the other, so that a positive one is a higher binding energy. Its initial-state part is the change in the depth of the shell's Kohn–Sham level without a hole, and its final-state part is the rest, which is negative where the hole is better screened. Satellites, multiplets and vibrations are left out.", "method": "Plane-wave PAW DFT in VASP 6.6.1, in r²SCAN, RPBE and PBEsol, all on that one structure, with a cutoff of 450 eV, real-space projectors, Gaussian smearing of 0.15 eV, a shifted 3×3 mesh, and the Coulomb kernel cut off across the vacuum. The PAW files are Co, O and H. Each energy is the difference of two self-consistent total energies, with and without the hole (ΔSCF). The hole is spherical and has no spin, and the rest of the core is frozen. The runs are spin-polarised, with a free moment. The electron goes to the Fermi level. Our own classical correction, for a charge and its mirror image with the calculated dipole, takes out the repulsion of the hole's periodic images. Charges are Bader's, from critic2, and count the hole's own. They're only a rough guide to a shift, since a hole makes its atom's basin swell, and the border between two atoms of one element moves easily. So a species' gain of Bader electrons overstates what the hole draws from the slab, most of all where its atom is bonded to the surface. A bond here is a distance within about 0.4 Å of the sum of two covalent radii.", "scale": "The calculation gives only differences, so each functional is made to match one measured line of each element, which no shift depends on: O 1s at 539.9 eV in H2O gas (as given by Ozaki et al., 2016); Co 2p3/2 at 778.06 eV from the Fermi level in CoTe₂ (as given by Shelke et al., 2025).", "known_errors": "Our lab check was on faces of metals, clean and with atoms or small molecules. r²SCAN missed 19 measured shifts of the substrate's own top atoms by 0.07 eV on average, or 20% of their mean size (RPBE by 0.06 eV and PBEsol by 0.06 eV), and by 0.1 at most, and had the right sign in 15 of the 15 of 0.2 eV or more. It missed 34 binding energies by 0.20 eV on average, or 0.05% (RPBE by 0.26 eV and PBEsol by 0.27 eV), and by 0.7 at most. In a change of those from one species or surface to another it missed by 0.29 eV, or 23% of the changes' mean size. That met our own marks. The scale of Co is set in a metallic crystal, and carries over to other materials less well. On such scales r²SCAN's binding energies of gases were off from measurements by -0.1 to +0.1 eV for Sn, -1.2 to -0.3 eV for Ti, -1.1 to -0.3 eV for Cr, +0.3 to +0.4 eV for Fe and +0.2 to +0.9 eV for Co (at most 0.3%), and no other element was tested. A distance between such a line and another element's has that error too, and shifts between like compounds should be surer. On the molecules by which we chose the PAW files, r²SCAN's shifts differed on average from those of all-electron PySCF, whose whole core relaxes, by 0.03 eV for O (2%; 8 molecules; 0.05 eV in the final-state part alone) and 0.04 eV for Co (5%; 2 molecules; 0.17 eV in the final-state part alone). In tests on Al, Cu or Ru, a line moved by 0.02 eV on average and 0.07 at most with the holes twice as far apart, at the same coverage (6 holes, in PBEsol); by 0.01 eV on average and 0.02 at most with a finer k-mesh (6 holes, in PBEsol); by 0.04 eV on average and 0.14 at most with a cutoff of 600 eV and exact projectors (6 holes, in r²SCAN). At the top of a tall species the holes' distance moved one by 0.11 eV. No thicker slab of a metal was tested. No shift of a surface species from a free molecule was checked against measurements, and such a one also has the error of the face's vacuum level. The lines are for this coverage, and include the field of the species in the other cells. In three PBEsol tests outside metals, a quarter of the coverage moved a line by 0.14 to 0.37 eV, or 14 to 27% of the species' change to the vacuum level. A line also depends on its structure: bonds 0.02 Å shorter moved one molecule's Hf 4f by 0.22 eV.", "substrate": {"about": "Its own lines are of a hole in a supercell of 36 atoms of the bulk crystal, at the slab's calculated lattice. The scales' crystals have lattices of their own, so even a pure metal's line can differ a little from the one that sets its scale.", "binding_energy_eV": {"Co 2p3/2": {"r²SCAN": 778.42, "RPBE": 778.29, "PBEsol": 778.35}}, "clean_face's_work_function_eV": {"r²SCAN": 5.01, "RPBE": 4.78, "PBEsol": 5.1}, "work_function_with_the_species_in_r²SCAN_eV": 4.47}, "lines": [{"line": "O 1s", "atom": "O1", "which_is": "O in OH, bonded to H, and to 3 Co of the surface", "atoms_like_it_with_itself": 1, "bond_lengths_ang": {"H": [0.96], "surface Co": [1.96, 1.98, 2.02]}, "height_over_the_clean_face's_outermost_heavy_atom_ang": 1.4, "binding_energy_eV": {"r²SCAN": 531.51, "RPBE": 531.57, "PBEsol": 531.72}, "shifts": [{"from": "free H2O's O bonded to 2 H", "eV": {"r²SCAN": -3.37, "RPBE": -3.55, "PBEsol": -3.08}, "initial-state_part_in_r²SCAN_eV": 1.55, "final-state_part_in_r²SCAN_eV": -4.92}], "in_r²SCAN": {"bader_charge_without_and_with_the_hole_e": [-1.26, null], "species'_gain_of_bader_electrons_with_the_hole": 0.45, "correction_for_the_hole's_images_already_included_eV": -0.01}}, {"line": "Co 2p3/2", "atom": "Co2", "which_is": "surface Co bonded to H and 9 Co, and to O of the species", "atoms_like_it_with_itself": 1, "bond_lengths_ang": {"H": [1.79], "Co": "2.43 to 2.58", "species O": [2.02]}, "height_over_the_clean_face's_outermost_heavy_atom_ang": 0.1, "doubt": "The atom has a moment, so its measured line is split by the hole's spin, and this is only about the mean of those parts.", "binding_energy_eV": {"r²SCAN": 778.37, "RPBE": 778.13, "PBEsol": 778.17}, "shifts": [{"from": "the substrate's own line", "eV": {"r²SCAN": -0.05, "RPBE": -0.16, "PBEsol": -0.18}, "initial-state_part_in_r²SCAN_eV": -0.14, "final-state_part_in_r²SCAN_eV": 0.09}], "in_r²SCAN": {"bader_charge_without_and_with_the_hole_e": [0.28, 0.12], "moment_without_and_with_the_hole_muB": [1.91, 0.57], "correction_for_the_hole's_images_already_included_eV": 0.0}}, {"line": "Co 2p3/2", "atom": "Co3", "which_is": "surface Co bonded to H and 9 Co", "atoms_like_it_with_itself": 2, "bond_lengths_ang": {"H": [1.76], "Co": "2.39 to 2.52"}, "height_over_the_clean_face's_outermost_heavy_atom_ang": 0.0, "doubt": "The atom has a moment, so its measured line is split by the hole's spin, and this is only about the mean of those parts.", "binding_energy_eV": {"r²SCAN": 778.34, "RPBE": 778.13, "PBEsol": 778.16}, "shifts": [{"from": "the substrate's own line", "eV": {"r²SCAN": -0.08, "RPBE": -0.17, "PBEsol": -0.19}, "initial-state_part_in_r²SCAN_eV": -0.11, "final-state_part_in_r²SCAN_eV": 0.03}], "in_r²SCAN": {"bader_charge_without_and_with_the_hole_e": [0.07, -0.05], "moment_without_and_with_the_hole_muB": [1.84, 0.49], "correction_for_the_hole's_images_already_included_eV": 0.0}}, {"line": "Co 2p3/2", "atom": "Co4", "which_is": "surface Co bonded to 9 Co, and to O of the species", "atoms_like_it_with_itself": 2, "bond_lengths_ang": {"Co": "2.41 to 2.58", "species O": [1.98]}, "height_over_the_clean_face's_outermost_heavy_atom_ang": 0.1, "doubt": "The atom has a moment, so its measured line is split by the hole's spin, and this is only about the mean of those parts.", "binding_energy_eV": {"r²SCAN": 778.34, "RPBE": 778.15, "PBEsol": 778.2}, "shifts": [{"from": "the substrate's own line", "eV": {"r²SCAN": -0.08, "RPBE": -0.14, "PBEsol": -0.15}, "initial-state_part_in_r²SCAN_eV": -0.14, "final-state_part_in_r²SCAN_eV": 0.06}], "in_r²SCAN": {"bader_charge_without_and_with_the_hole_e": [0.2, 0.06], "moment_without_and_with_the_hole_muB": [1.92, 0.6], "correction_for_the_hole's_images_already_included_eV": 0.0}}], "agreement_of_the_functionals": {"shifts_whose_sign_they_agree_on": 1, "shifts_whose_sign_they_disagree_on": 0, "other_shifts_within_0.1_eV_of_zero_in_one_or_more": 3, "their_mean_span": "0.20 eV, or 22% of the shifts' mean size"}, "clean_face's_top_atoms'_binding_energies_in_r²SCAN_eV": ["Co bonded to 9 Co, 0.0 Å deep: 778.28", "Co bonded to 12 Co, 1.9 Å deep: 778.47"], "structure": {"about": "In Å, with z along the outward normal. The atoms with lines are numbered, and the rest of the species and the slab's nearest atoms follow.", "cell_ang": [[9.853, 0.0, 0.0], [-4.927, 8.533, 0.0], [0.0, 0.0, 19.0]], "atoms": ["O1 0.00 0.00 0.00", "Co2 1.35 -0.80 -1.27", "Co3 0.06 -2.95 -1.39", "Co4 -1.23 -0.79 -1.33", "H -0.03 0.01 0.96", "H 1.34 -2.33 -0.34", "Co 0.06 1.43 -1.34", "Co 0.06 -4.33 -3.34", "Co -1.16 -2.19 -3.32", "Co -3.64 -0.78 -1.43", "Co 1.29 -2.18 -3.33", "Co -2.39 -0.07 -3.34", "Co -1.18 -5.03 -1.43", "Co -2.40 -2.91 -1.43", "Co 2.54 -2.92 -1.40", "Co 3.77 -0.77 -1.43", "Co 1.30 -5.05 -1.42", "Co 0.07 -0.07 -3.28", "Co 2.51 -0.07 -3.32", "Co -2.43 1.38 -1.44", "Co 2.56 1.37 -1.43", "Co 2.52 -4.33 -3.35", "Co -2.40 -4.33 -3.36", "Co -3.63 -2.20 -3.35", "Co 3.76 -2.20 -3.34", "Co -1.16 2.06 -3.34", "Co 1.29 2.06 -3.34"]}, "run_times": ["the ground state of a slab in VASP, in PBEsol and then RPBE and then r²SCAN (67 atoms): 4,105 s on 16 vCPUs (AMD EPYC).", "a core hole of a slab in VASP, in PBEsol and then RPBE and then r²SCAN, 4 runs (67 atoms): 4,143 to 5,963 s each on 16 vCPUs (AMD EPYC, Intel Xeon)."]}